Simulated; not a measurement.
{"formula": "Ca5Al2P6", "space_group": "Pbam", "property": "point defect", "of": {"defect": "Si on P's site", "site": ["P", "4h", 0.0139, 0.4121, 0.5]}, "method": {"name": "HSE06 supercell at one k-point, with the atoms held where r²SCAN left them after a search in PBEsol, and corrected for its size", "program": "VASP 6.6.1, with our DFT code for the band gap and the permittivities, and pydefect 0.10.1 for the correction"}, "notes": ["Only the nearest neighbours are listed, so longer bonds may be left out."], "structure": {"cell": {"a": 11.111, "b": 12.765, "c": 4.026}, "sites": [["Ca", "2a", 0, 0, 0], ["Ca", "4g", 0.0891, 0.2536, 0], ["Ca", "4g", 0.1782, 0.5101, 0], ["Al", "4h", 0.1707, 0.7115, 0.5], ["P", "4g", 0.1592, 0.8134, 0], ["P", "4h", 0.0139, 0.4121, 0.5], ["P", "4h", 0.1594, 0.1008, 0.5]], "relaxed_in": "r²SCAN", "starting_structure": "a calculated one from the Alexandria database"}, "values": {"host_band_gap_eV": 1.19, "stable_charges": [1, 0, -1], "transition_levels": [{"charges": "+1/0", "above_valence_band_eV": 0.15, "below_conduction_band_eV": 1.04}, {"charges": "0/-1", "above_valence_band_eV": 0.67, "below_conduction_band_eV": 0.52}]}, "ground_state": {"method": "r²SCAN", "program": "our DFT code", "energy_above_hull_meV_per_atom": 12, "magnetic_order": "none"}, "notes_on_the_results": {"notes": ["Charges from +1 to −1 were calculated, in a supercell of 78 atoms whose images lie 11.1 Å apart. There, at one mean-value k-point, away from Γ, VASP relaxed ten defect structures with PBEsol, and then, with r²SCAN, the best at each charge that the defect held. A relaxation stops, often at its first step in the second functional, once it is predicted to gain under 4 meV more in the first or 8 meV in the second, and that gain is counted. One that runs out of steps may have up to 50 meV left. The size correction (after Kumagai and Oba) uses a static permittivity of 14.8 to 16.6 by axis. Of three sites it is on the one that is lowest at a charge of −1, by 0.71 and 1.08 eV in PBEsol. Its other charges were started only there, and on another site its levels may differ.", "VASP then ran HSE06 on four of the defect's structures and on the perfect cell, with the atoms held. Those are the states that were stable in r²SCAN or might become so, and the hybrid hasn't tested any other charge. The valence-band top is the perfect cell's highest level, moved by r²SCAN's step from its k-point to the true top, and the gap of 1.2 eV is HSE06's by our DFT code.", "As the Fermi level rises through the gap, the defect's charge goes from +1 to 0, then −1. (+1/0) lies 0.15 eV above the valence-band top and 1.04 eV below the conduction-band bottom. (0/−1) lies 0.67 eV above the valence-band top and 0.52 eV below the conduction-band bottom.", "Counting from the valence-band top, the study from r²SCAN's energies, in the same gap, has (+1/0) at 0.20 eV; (0/−1) at 0.69 eV.", "At a charge of −1, it has 1 P at 2.32 Å and 1 Al at 2.57 Å, where P had 1 P at 2.26 Å and 1 Al at 2.59 Å. At a charge of 0, with one unpaired electron and 48% of the atoms' spin on one Si and one P, it has 1 P at 2.27 Å and 1 Al at 2.60 Å, where P had 1 P at 2.26 Å and 1 Al at 2.59 Å. At a charge of +1, it has 1 P at 2.22 Å and 1 Al at 2.62 Å, where P had 1 P at 2.26 Å and 1 Al at 2.59 Å.", "The remaining notes are on the crystal's structure and ground state.", "At its size, the gap in r²SCAN is typically 20 to 40% too narrow, by our tests, and can be under half the real one."], "on_the_method": {"known_error": "Only two deep acceptors' levels were checked, which were 0.06 and 0.13 eV deeper than measured."}}, "run_times": {"this_property": ["Our DFT code, r²SCAN single point (26 atoms, 20 k-points): 8 s on 4 vCPUs (AMD EPYC).", "Our DFT code, HSE06 single point with band energies (26 atoms, 32 k-points, bands at 2 k-points): 3.2 min on 32 vCPUs (AMD EPYC).", "Our DFT code, r²SCAN single point with band energies (26 atoms, 63 k-points, bands at 4 k-points): 7 s on 16 vCPUs (AMD EPYC).", "Our DFT code, r²SCAN DFPT Γ-point phonons, permittivity and Born charges with their ground state (26 atoms, 48 k-points, 144-point k-mesh for the density and further k-points of its own for the field's response): 5.3 min on 16 vCPUs (AMD EPYC).", "pydefect, finite-size charge corrections, 26 runs: 2 to 3 s each on 4 vCPUs (AMD EPYC), summing to 63 s.", "Its runs, timed or not, include those on the perfect crystal, and the semilocal search for the defect's structures."]}}